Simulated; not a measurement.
{"step": "cyclo[C(C(C)(CH))CHCHC(CH2)CHCH]* → cyclo[C(C(C)2)CHCHC(CH2)CHCH]* + H*", "face": "Ru(0001)", "about": "Part of a network of reactions for the thermal atomic layer deposition of Ru on itself. The slab was cut from the crystal at rev-vdW-DF2's lattice (a = 2.711, c = 4.276 Å), and is 6.4 Å thick, with its lowest 50% of atoms held. In rev-vdW-DF2's tests of this slab with Cl, CO and an adatom, a finer k-mesh than the energies' moved an energy of adsorption by up to 0.01 eV (0.5%), a wider cell (where the site was the same) by 0.01 eV (0.6%), and more held layers by 0.07 eV (3.3%), where the percentages are of those energies' mean size.", "method": "Plane-wave PAW DFT in our DFT code. rev-vdW-DF2 made the structures and vibrations, from starts that learned potentials proposed, and r²SCAN+rVV10, optB88-vdW and RPBE are single points on those structures. optB88-vdW is close kin to rev-vdW-DF2, so their agreement shows little, and RPBE has no dispersion, so it binds large fragments too weakly. A star marks what is adsorbed. Each fragment is alone in its cell on a clean face, where a film that grows is crowded and rough. Energies are electronic, with no zero-point energy unless they say so. The slab is Ru100, with its lowest 50 atoms held, in a cell of 1.59 nm² by 22.5 Å, with a dipole correction. Its k-mesh is 2×2 shifted for structures and 3×3 shifted for energies, which are extrapolated from a Gaussian smearing of 0.2 eV. Each energy had a search for lower electronic states. rev-vdW-DF2's also tested for a magnet, and the other methods have spin only where it found one. Wavenumbers are with the slab held still, so by the reduced mass the stretch of a bond to one of its atoms is too low, by up to about half where that atom is much the lighter. Reactants and products are each at their lowest found, and apart, from runs that aren't among those timed here. Atoms count as bonded within 1.22 times the sum of their covalent radii plus 0.1 Å, and hollows of different stacking aren't told apart.", "search": "The learned potential PET-MAD began 18 scans and 40 guesses with the bonds half made, and refined the lowest, which it also tried at 24 other places. Another learned potential climbed from 32 copies of the lowest tops. DFT tried 1 of the lowest paths, and a lower one may exist. Moves between sites and conformers are taken to be faster than the step. One calculator jumped between all these structures, which is the likely cause of any warning on its trajectory's energy.", "known_errors": ["Against 15 barriers of small molecules on Ru, Rh, Ir and NiAl, derived from measurements (three are those of functionals that match molecular beams, one of them RPBE), the mean absolute error was 0.41 eV (46% of the mean size) in rev-vdW-DF2, 0.50 (55%) in r²SCAN+rVV10, 0.35 (39%) in optB88-vdW and 0.16 (18%) in RPBE. On average rev-vdW-DF2 put the 7 from the gas 0.56 eV (77%) too low, the 5 splittings on the surface 0.29 eV (31%) too low and the 3 recombinations 0.28 eV (22%) too high. In rev-vdW-DF2, 29 differences between them of over 0.2 eV (0.87 on average) were 58% off, and 86% had the right sign. So rev-vdW-DF2 missed our pass mark (0.2 eV and 25%, with differences under 50% off and 85% right in sign). RPBE met it. Trends between faces are barely tested. No measured case had a halogen, a precursor or a large ligand, or was on Mo or a silicide.", "A random 162 steps were searched again on PET-MAD alone, about three times as hard and from another seed. In rev-vdW-DF2 its top was over 0.1 eV lower (about 14% of a typical barrier) in 24, and that much higher in 11. Only 10 of the lower ones were converged saddles that lead to the products, and those were at most 0.5 eV lower.", "As a test of the program alone, VASP made r²SCAN+rVV10 single points on the same structures for 1099 steps of smaller fragments without spin. Its barriers differed from our DFT code's by a mean 0.004 eV (0.6% of their mean size), and by at most 0.03."], "outcome": "The top is a saddle that was converged on DFT's forces, with a negative curvature along its mode. DFT relaxations from its two sides gave the structures before and after it. Those could stop at 0.05 eV/Å, so either may be a shelf and no true minimum.", "top_above_the_reactants_eV": {"rev-vdW-DF2": 0.47, "r²SCAN+rVV10": 0.47, "optB88-vdW": 0.54, "RPBE": 0.51, "range": "0.07 eV, 14% of their mean size (0.07 eV without RPBE)"}, "reaction_energy_eV": {"rev-vdW-DF2": -0.11, "r²SCAN+rVV10": -0.15, "optB88-vdW": -0.05, "RPBE": -0.08, "range": "0.10 eV, of values near zero (0.10 eV without RPBE)", "signs": "agree"}, "rates": {"about": "By transition-state theory, at kT/h over the highest in free energy of the top and the two sides, with no tunnelling, diffusion or count of equivalent paths. Where two fragments meet, a constant is per site, and is to be multiplied by both coverages. The adsorbate's atoms vibrate harmonically on a rigid slab, with imaginary modes and those under 50 cm⁻¹ raised to that, which understates the entropy of what is loosely bound.", "°C": [200, 300, 400], "forward": {"rev-vdW-DF2_zero_point_change_to_the_top_eV": -0.13, "rev-vdW-DF2_prefactor_over_the_top_at_300_°C_per_s": "9.5e+12", "log10_rate_constant_per_s": {"rev-vdW-DF2": [9.3, 10.0, 10.5], "r²SCAN+rVV10": [9.3, 10.0, 10.5], "optB88-vdW": [8.6, 9.4, 10.0], "RPBE": [8.9, 9.7, 10.2], "range": [0.7, 0.6, 0.5], "range_without_RPBE": [0.7, 0.6, 0.5]}}, "backward": {"rev-vdW-DF2_zero_point_change_to_the_top_eV": -0.02, "rev-vdW-DF2_prefactor_over_the_top_at_300_°C_per_s": "1.2e+13", "log10_rate_constant_per_s": {"rev-vdW-DF2": [7.1, 8.2, 9.0], "r²SCAN+rVV10": [6.7, 7.8, 8.7], "optB88-vdW": [7.0, 8.1, 8.9], "RPBE": [7.1, 8.2, 8.9], "range": [0.4, 0.4, 0.3], "range_without_RPBE": [0.4, 0.4, 0.3]}}}, "in_rev-vdW-DF2": {"apart": {"cyclo[C(C(C)(CH))CHCHC(CH2)CHCH]*": "C to 3 Ru; C to 1 Ru (×8); C to 2 Ru", "cyclo[C(C(C)2)CHCHC(CH2)CHCH]*": "C to 3 Ru (×2); C to 1 Ru (×7)", "H*": "H to 3 Ru"}, "along_the_path": {"before": {"eV_against_the_top_on_the_structures_mesh": -0.22, "parting_C3–H4_Å": 1.17, "bonded": "C to 3 Ru (×2); C to 1 Ru (×7); H to 1 Ru"}, "top": {"eV_against_the_top_on_the_structures_mesh": 0.0, "parting_C3–H4_Å": 1.58, "bonded": "C to 3 Ru (×2); C to 1 Ru (×7); H to 1 Ru"}, "after": {"eV_against_the_top_on_the_structures_mesh": -0.56, "parting_C3–H4_Å": 3.1, "bonded": "C to 3 Ru (×2); C to 1 Ru (×7); H to 3 Ru"}}, "at_the_top": {"bonds_to_the_slab_Å": {"C1–Ru(s)": [2.0, 2.08, 2.1], "C2–Ru(s)": [2.06], "C3–Ru(s)": [2.02, 2.1, 2.11], "H4–Ru(s)": [1.67], "C6–Ru(s)": [2.21], "C8–Ru(s)": [2.32], "C10–Ru(s)": [2.19], "C11–Ru(s)": [2.25], "C14–Ru(s)": [2.32], "C16–Ru(s)": [2.2]}, "own_bonds_Å": {"C1–C2": 1.5, "C2–C3": 1.5, "C2–C5": 1.46, "C5–C6": 1.45, "C6–C8": 1.43, "C8–C10": 1.46, "C10–C11": 1.44, "C10–C14": 1.46, "C5–C16": 1.45, "C14–C16": 1.43}, "bader_charge_e": -1.37, "bader_charges_e": {"C1": -0.49, "C2": -0.08, "C3": -0.43, "C5": -0.03, "C6": -0.1, "C8": -0.1, "C10": -0.07, "C11": -0.16, "C14": -0.1, "C16": -0.1}, "work_function_eV": {"clean": 5.29, "with_it": 4.63}, "d_band_centre_of_the_bonded_atoms_when_clean_eV": -1.46, "largest_move_of_a_slab_atom_Å": 0.14, "wavenumbers_cm-1": "794i 89 147 198 286 307 315 336 373 388 429 450 470 491 531 547 579 602 626 640 675 706 736 762 773 795 830 856 901 941 956 983 1008 1066 1108 1209 1222 1236 1294 1357 1379 1387 1411 1454 1813 2989 3024 3025 3062 3077 3082", "structure_Å": "C1 0.00 0.00 1.30; C2 1.13 -0.77 1.91; C3 1.25 -2.15 1.34; H4 -0.09 -2.88 1.76; C5 2.38 -0.05 2.14; C6 3.64 -0.76 2.26; H7 3.62 -1.79 2.62; C8 4.88 -0.05 2.21; H9 5.79 -0.57 2.53; C10 4.91 1.40 2.17; C11 6.15 2.12 2.18; H12 7.05 1.58 2.50; H13 6.14 3.17 2.49; C14 3.63 2.11 2.20; H15 3.64 3.16 2.52; C16 2.40 1.40 2.26; H17 1.49 1.90 2.61; Ru(s) 1.38 -0.65 -0.14; Ru(s) -0.03 1.71 0.11; Ru(s) -1.44 -0.70 0.09; Ru(s) 2.71 -3.03 0.11; Ru(s) -0.06 -3.04 0.09; Ru(s) 4.13 -0.70 0.11; Ru(s) 5.47 1.71 0.08; Ru(s) 2.70 1.76 0.11"}}, "notes": ["Whatever has over nine atoms other than H is in a wider cell than the rest. Each energy is taken against its own cell's clean slab."], "run_times": ["a search for a fragment's poses with the learned potential PET-MAD (117 atoms): 842 s on 16 vCPUs (AMD EPYC).", "a search for a step's saddles with the learned potential PET-MAD (117 atoms): 1,059 s on 16 vCPUs (AMD EPYC).", "rev-vdW-DF2 search for a saddle and its ends in our DFT code, with the learned potential PET-MAD choosing the steps (117 atoms): 1,058 s on 16 vCPUs (AMD EPYC).", "rev-vdW-DF2 relaxation of a slab in our DFT code (100 atoms): 82 s on 16 vCPUs (AMD EPYC).", "rev-vdW-DF2 single point on a slab in our DFT code, with a search for lower electronic states, 3 runs (100 to 117 atoms): 38 to 971 s each on 16 vCPUs (AMD EPYC).", "r²SCAN+rVV10 single point on a slab in our DFT code, with a search for lower electronic states, 2 runs (100 to 117 atoms): 295 to 349 s each on 16 vCPUs (AMD EPYC).", "optB88-vdW single point on a slab in our DFT code, with a search for lower electronic states, 2 runs (100 to 117 atoms): 97 to 123 s each on 16 vCPUs (AMD EPYC).", "RPBE single point on a slab in our DFT code, with a search for lower electronic states, 2 runs (100 to 117 atoms): 71 to 120 s each on 16 vCPUs (AMD EPYC).", "searches for saddles and their ends with a learned potential, and not DFT (117 atoms): 19 s on one shared H100.", "rev-vdW-DF2 force constants of an adsorbate by finite differences in our DFT code, 3 runs (117 atoms): 1,249 to 1,606 s each on 16 vCPUs (AMD EPYC)."]}